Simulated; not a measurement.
{"formula": "Mg(NO3)2·6H2O", "space_group": "P2_1/c", "property": "spin–orbit splittings at the band edges", "method": {"name": "r²SCAN with spin–orbit coupling", "program": "dft", "known_error": "In our tests on 11 semiconductors with no atom heavier than tellurium, r²SCAN's split-off energies were typically 5% under the measured ones (in Carrier and Wei, arXiv:cond-mat/0403409), while its gaps are usually too narrow, and its spin splittings have had only one test against measurement (Sakano et al., arXiv:1205.3005)."}, "notes": ["The bands, and so the gap, were made self-consistent with spin–orbit coupling, with no atom moved.", "The crystal has an inversion, which with time reversal keeps every level twofold, so no band's spins are split.", "Coordinates of k are in the reciprocal axes of the conventional cell.", "The remaining notes are on the crystal's structure and ground state.", "In a crystal of molecules, the gap in r²SCAN+rVV10 was typically 35 to 45% narrower than by G₀W₀ in our tests."], "values": {"r²SCAN_gap_without_the_coupling_eV": 4.18, "r²SCAN_gap_with_the_coupling_eV": 4.18, "valence_top_at": "zone-boundary point k = (0.5, 0, 0)", "conduction_bottom_at": "near k = (0.08, 0, −0.33)", "valence_spin_splitting_meV": 0, "valence_spin_splitting_coefficient_α_eV_Å": 0, "conduction_spin_splitting_meV": 0, "conduction_spin_splitting_coefficient_α_eV_Å": 0}, "structure": {"cell": {"a": 6.206, "b": 12.315, "c": 6.333, "beta": 95.05}, "sites": [["N", "4e", 0.469, 0.2035, 0.5456], ["H", "4e", 0.0695, 0.214, 0.0021], ["H", "4e", 0.1822, 0.6924, 0.5295], ["H", "4e", 0.192, 0.0592, 0.6539], ["H", "4e", 0.1996, 0.5673, 0.1424], ["H", "4e", 0.3742, 0.5121, 0.7657], ["H", "4e", 0.3997, 0.0853, 0.1079], ["Mg", "2a", 0, 0, 0], ["O", "4e", 0.0407, 0.6631, 0.556], ["O", "4e", 0.1425, 0.5073, 0.2186], ["O", "4e", 0.2778, 0.1922, 0.5896], ["O", "4e", 0.2994, 0.0315, 0.1548], ["O", "4e", 0.4111, 0.6229, 0.9654], ["O", "4e", 0.4593, 0.7031, 0.4871]], "relaxed_in": "r²SCAN+rVV10", "starting_structure": "a calculated one from the Materials Project"}, "ground_state": {"method": "r²SCAN+rVV10", "program": "dft", "energy_above_hull_meV_per_atom": 0, "magnetic_order": "none"}, "notes_on_the_results": {"notes": ["Without the coupling, neither edge is a threefold level that lies clear of the other bands, so no split-off energy is given."]}, "run_times": {"this_property": ["r²SCAN single point, 2 runs (54 atoms): 25 s (18 k-points) and 65 s (84 k-points) on 4 vCPUs (Intel Xeon).", "r²SCAN single point with band energies, 2 runs (54 atoms, 18 k-points): 3 s (bands at 28 k-points) and 3 s (bands at 64 k-points) on one H100 GPU.", "r²SCAN+SOC single point with band energies (54 atoms, 18 k-points, with a search for the band edges over many further k-points): 27 s on 16 vCPUs (AMD EPYC).", "Together these used 13 vCPU-minutes and 6 s of an H100."]}}